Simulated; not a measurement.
{"formula": "GdCuSnSe2S", "space_group": "Cmcm", "property": "orbital make-up of the electronic states", "method": {"name": "r²SCAN, with Löwdin's projections of the states", "program": "our DFT code", "known_error": "In our tests on 61 crystals, our DFT code and VASP agreed within 0.05 eV on a centre and 1 point on a share nine times in ten, but another choice of orbitals often changes a share by 10 to 60% of itself, and typically moves a centre by 0.1 eV, or by 0.3 for an early metal's d and 0.7 for a metal's p."}, "notes": ["Our DFT code projects the states on free atoms' orbitals, made orthogonal by Löwdin's method, and our own script averages over energy, so counts and shares are approximate.", "A shell's centre is the mean energy of the middle 80% of its filled states, over all its element's atoms, and its marks are the means around their 10% and 90% points. Its count includes its share of the bonds, so a formally empty shell has one too.", "r²SCAN puts Gd's filled 4f states about 3 eV too high, and its empty ones too low.", "Energies are from the valence-band top, and states are counted down to −12 eV, or −17 for Gd 5d, Sn 5s, Sn 5p, Se 4p and S 3p. A shell may have gaps between its marks, so its centre is a mean and needn't be a level. Weight in a distant band can pull a mark far out, and the centre too.", "The shares of the highest filled and the lowest empty state are means over any states that are degenerate with them. Those within 0.3 eV can differ, since a flatter band nearby can outweigh that state.", "The rest of the states lies in shells that aren't named, such as most elements' outer s, or in no orbital, as between the atoms. Most metals' empty p shells aren't projected on, so their neighbours' counts and shares take in part of that weight.", "The d shell of Gd is wide enough to take in part of the neighbours' states, so its weight in the filled states can be too high.", "These states are calculated without spin–orbit coupling, which would split Gd 4f, Se 4p and Sn 5p.", "The remaining notes are on the crystal's structure and ground state.", "The gap in r²SCAN is typically 20 to 30% too narrow, by our tests.", "r²SCAN can choose the wrong magnetic order, or give one to a crystal that really has none."], "values": {"filled_shells": {"Gd 5d": {"electrons_per_atom": 2.0, "centre_eV": null, "lower_mark_eV": null, "upper_mark_eV": -1.0}, "Gd 4f": {"electrons_per_atom": 7.1, "centre_eV": -4.98, "lower_mark_eV": -5.1, "upper_mark_eV": -4.8}, "Cu 3d": {"electrons_per_atom": 9.7, "centre_eV": -2.03, "lower_mark_eV": -3.5, "upper_mark_eV": -0.8}, "Sn 5s": {"electrons_per_atom": 1.9, "centre_eV": -5.94, "lower_mark_eV": -7.9, "upper_mark_eV": -1.5}, "Sn 5p": {"electrons_per_atom": 1.5, "centre_eV": null, "lower_mark_eV": null, "upper_mark_eV": -1.5}, "Se 4p": {"electrons_per_atom": 4.6, "centre_eV": -2.74, "lower_mark_eV": -4.9, "upper_mark_eV": -0.8}, "S 3p": {"electrons_per_atom": 4.8, "centre_eV": -3.31, "lower_mark_eV": -5.2, "upper_mark_eV": -0.8}}, "shares_within_0.3_eV_of_the_valence_band_top_percent": {"Cu 3d": 30, "Se 4p": 29, "S 3p": 25, "Sn 5s": 7, "Gd 5d": 4, "Gd 4f": 2, "Sn 5p": 1, "the rest": 3}, "shares_within_0.3_eV_of_the_conduction_band_bottom_percent": {"Gd 5d": 39, "Sn 5p": 30, "Se 4p": 9, "Gd 4f": 9, "Cu 3d": 2, "S 3p": 1, "the rest": 10}, "shares_of_the_highest_filled_state_percent": {"Cu 3d": 30, "S 3p": 28, "Se 4p": 27, "Sn 5s": 11, "Gd 4f": 1, "Sn 5p": 1, "the rest": 3}, "shares_of_the_lowest_empty_state_percent": {"Gd 5d": 70, "Se 4p": 8, "Sn 5p": 7, "Cu 3d": 3, "Gd 4f": 2, "S 3p": 1, "the rest": 9}}, "structure": {"cell": {"a": 3.996, "b": 13.317, "c": 10.367}, "sites": [["Gd", "4a", 0, 0, 0], ["Cu", "4c", 0, 0.4764, 0.25], ["Sn", "4c", 0, 0.7493, 0.25], ["Se", "8f", 0, 0.3548, 0.0717], ["S", "4c", 0, 0.0739, 0.25]], "relaxed_in": "r²SCAN", "starting_structure": "a calculated one from the Open Quantum Materials Database"}, "ground_state": {"method": "r²SCAN", "program": "our DFT code", "energy_above_hull_meV_per_atom": 66, "magnetic_order": "antiferromagnetic"}, "notes_on_the_results": {"notes": ["Part of Gd 5d lies far down, among the s bands, which pull its lower mark down to −12.2 eV, and can pull its centre too, which comes out at −3.84 eV, so neither is given as a value.", "Part of Sn 5p lies far down, among the s bands, which pull its lower mark down to −12.1 eV, and can pull its centre too, which comes out at −4.42 eV, so neither is given as a value."]}, "run_times": {"this_property": ["Our DFT code, r²SCAN single point with density of states (12 atoms, 147 k-points, 1,350-point k-mesh for the density of states, spin-polarised): 2.8 min on 16 vCPUs (Intel Xeon)."]}}